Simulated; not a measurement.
{"formula": "Y2SiO5", "space_group": "P2_1/c", "property": "point defect", "of": {"defect": "Zr on Y's site", "site": ["Y", "4e", 0.0268, 0.1253, 0.2325]}, "method": {"name": "r²SCAN supercell at one k-point, searched from several starting structures in PBEsol, corrected for its size, and set against HSE06's band edges", "program": "VASP 6.6.1, with our DFT code for the band edges and the permittivity, and pydefect 0.10.1 for the correction", "known_error": "Twenty donors' levels were 0.15 eV from measured ones on average, but the seven deeper than 0.1 eV were 0.4 off and the worst 1.4; formation energies were 0.5 eV off for Schottky and Frenkel pairs, nearly all in halides, and a like calculation of neutral oxygen vacancies was 0.8 eV off."}, "notes": ["Charges from +1 to −1 were calculated, in a supercell of 64 atoms whose images lie 9.6 Å apart. There, at one mean-value k-point, away from Γ, VASP relaxed eleven defect structures with PBEsol, and then, with r²SCAN, the best at each charge that the defect held. A relaxation stops, often at its first step in the second functional, once it is predicted to gain under 4 meV more in the first or 8 meV in the second, and that gain is counted. One that runs out of steps may have up to 50 meV left. The size correction (after Kumagai and Oba) uses a static permittivity of 12.0 to 13.8 by axis. Of two sites it is on the one that is lowest at a charge of +1, by 0.28 eV in PBEsol. Its other charges were started only there, and on another site its levels may differ.", "Where Zr has a partly filled d or f shell, its levels are less sure, since r²SCAN misplaces such a shell.", "Each charge's spin was chosen in PBEsol, at a k-point that splits degenerate levels, so a higher one may be the true one. Only the nearest neighbours are listed, so longer bonds may be left out. HSE06 often makes so wide a gap too narrow, by a few tenths of an eV or, in the widest, by over 2 eV, so levels may lie further from one edge or both than is given, and one just inside the true gap may be missed. The edges' error also passes into the formation energies of charged states, and of those with a shallow or localised carrier.", "The remaining notes are on the crystal's structure and ground state.", "The gap in r²SCAN is typically 20 to 30% too narrow, by our tests."], "caution": "The crystal's structure or ground state is in some doubt; see the notes after the results.", "structure": {"cell": {"a": 9.051, "b": 6.872, "c": 6.689, "beta": 106.13}, "sites": [["Y", "4e", 0.0268, 0.1253, 0.2325], ["Y", "4e", 0.3763, 0.1394, 0.0621], ["Si", "4e", 0.2995, 0.5884, 0.0277], ["O", "4e", 0.1153, 0.6352, 0.9922], ["O", "4e", 0.1139, 0.119, 0.94], ["O", "4e", 0.292, 0.0713, 0.3404], ["O", "4e", 0.3747, 0.0487, 0.728], ["O", "4e", 0.3961, 0.7188, 0.5216]], "relaxed_in": "r²SCAN", "starting_structure": "a calculated one from the Open Quantum Materials Database"}, "values": {"host_band_gap_eV": 6.52, "stable_charges": [1, 0, -1], "transition_levels": [{"charges": "+1/0", "above_valence_band_eV": 5.21, "below_conduction_band_eV": 1.31}, {"charges": "0/-1", "above_valence_band_eV": 5.69, "below_conduction_band_eV": 0.83}], "formation_energy_with_fermi_level_at_valence_band_top_eV": {"+1": -3.56, "0": 1.64, "-1": 7.34}, "formation_energy_with_fermi_level_in_mid_gap_eV": -0.3, "growth_for_these_energies": {"favours_the_defect": "most", "chemical_potentials_from_elements_at_0_K_eV": {"Zr": -1.91, "Y": -2.86}, "in_equilibrium_with": ["solid Y₂Si₂O₇ from the Materials Project", "solid ZrSi from the Materials Project", "solid Y₂Zr₄O₁₁ from our own calculations"]}, "unpaired_electrons": {"+1": 0, "0": 1, "-1": 2}, "capture_of_a_carrier": {"charge_before": 0, "captures": "hole", "zero_phonon_line_eV": 5.2, "relaxation_energy_eV": 1.2, "mean_phonon_energy_meV": 65, "huang_rhys_factor": 18.5, "classical_barrier_to_nonradiative_capture_eV": 3.36, "emission_peak_if_radiative_eV": 4.01, "emission_width_at_300_K_eV": 0.71}}, "ground_state": {"method": "r²SCAN", "program": "our DFT code", "energy_above_hull_meV_per_atom": 12, "magnetic_order": "none"}, "notes_on_the_results": {"notes": ["Aligned by the mean electrostatic potential, HSE06's valence-band top lies 0.80 eV below r²SCAN's, and its conduction-band bottom 0.31 eV above r²SCAN's, whose gap is 5.41 eV with the supercell's settings. Unless it is said below, a deep level stays put while those edges move, so its depth changes by that edge's shift.", "At a charge of +1, it has 7 O at 2.06 to 2.55 Å, where Y had 7 O at 2.23 to 2.52 Å. At a charge of 0, with one unpaired electron and 83% of the atoms' spin on one Zr, it has 7 O at 2.11 to 2.52 Å, where Y had 7 O at 2.23 to 2.52 Å. At a charge of −1, with two unpaired electrons and 76% of the atoms' spin on one Zr, it has 7 O at 2.26 to 2.57 Å, where Y had 7 O at 2.23 to 2.52 Å.", "At a charge of 0 the defect can capture a hole from the valence-band top, which frees 5.20 eV. The atoms then move, by 1.9 amu^½ Å in mass-weighted distance, and give 1.20 eV to phonons, so the emission peaks at 4.01 eV. Of that relaxation, 0.45 eV is the correction for the cell's size, mostly for the ions' polarisation beyond it. The motion and its forces are only those within the cell. By the forces that set off that motion, the phonons' mean energy is 65 meV, and so the Huang–Rhys factor is 19. That makes the band 0.65 eV wide at half its height in the cold, and 0.71 eV at 300 K. The two states' parabolas cross 3.4 eV up, which is the classical barrier to capture without light. Any error in HSE06's gap passes into these energies. Stiff modes rule the phonons' mean energy, so the Huang–Rhys factor is a lower bound. The hole is taken from its band's edge, though by this method it first traps itself in this crystal, by 0.96 eV, which would lower the zero-phonon line by as much. In our tests in GaN, this method's emission peaks were 0.15 to 0.9 eV too low.", "O₂ is taken as no richer than at 1000 K and 1 bar, and all else is at 0 K. With the Fermi level less than 3.56 eV above the valence-band top its energy is below zero, so it would form until it had pushed the Fermi level back.", "The remaining notes are on the crystal's structure and ground state.", "The crystal lies 12 meV per atom above another structure of this formula, a measured one (COD 1542007) in space group C2/c."]}, "run_times": {"this_property": ["Our DFT code, r²SCAN single point (32 atoms, 24 k-points): 12 s on 4 vCPUs (AMD EPYC).", "Our DFT code, HSE06 single point with band energies (32 atoms, 18 k-points, bands at 2 k-points): 91 s on 16 vCPUs (AMD EPYC).", "Our DFT code, r²SCAN single point with band energies (32 atoms, 54 k-points, bands at 4 k-points): 13 s on 16 vCPUs (AMD EPYC).", "Our DFT code, r²SCAN DFPT Γ-point phonons, permittivity and Born charges with their ground state (32 atoms, 24 k-points, further k-points of its own for the field's response): 72 s on 16 vCPUs (AMD EPYC).", "pydefect, finite-size charge corrections, 12 runs: 2 to 3 s each on 4 vCPUs, summing to 28 s.", "Its runs, timed or not, include those on the perfect crystal, and any on an element, but not those behind its hull of competing phases."]}}